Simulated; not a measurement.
{"formula": "Ba2MgSn7", "space_group": "P-4m2", "property": "Mössbauer parameters", "of": {"nucleus": "119Sn"}, "method": {"name": "r²SCAN", "program": "dft", "known_error": "In our tests its isomer shifts missed 27 measured ones by 0.12 mm/s on average, and its splittings were typically a quarter off, and too large for tin(II)."}, "notes": ["The parameters are for atoms at rest. Velocities are for the γ ray of 23.87 keV. The splitting has the sign of eQVzz, for the excited level's tabulated quadrupole moment Q of −132 mb (Stone, IAEA, INDC(NDS)-0833, 2021). A site's number counts its element's sites in the structure's order.", "The isomer shift is against CaSnO₃ or SnO₂, from the density at the nucleus by a straight line that is fitted to the measured shifts of 27 sites. How well it ranks similar crystals hasn't been tested.", "Spin–orbit coupling is left out, which can move the gradients at and beside Sn. In our tests it moved some heavy elements' by next to nothing, and Bi's in Bi₂Se₃ by over half.", "Where the asymmetry is near 1, the signs and Vzz's axis say little.", "The remaining notes are on the crystal's structure and ground state.", "r²SCAN puts grey tin, the reference for Sn, about 0.1 eV per atom too far below white tin, the metal (against the real difference in Mehl et al., arXiv:2010.07168). So a metal's formation energy can be about 0.1 eV too high for each Sn atom, as our fit to measured intermetallics also finds, with a wide scatter. That changes its energy above the hull only where elemental Sn is a competing phase."], "structure": {"cell": {"a": 5.274, "c": 11.747}, "sites": [["Ba", "2g", 0, 0.5, 0.2536], ["Mg", "1a", 0, 0, 0], ["Sn", "1b", 0.5, 0.5, 0], ["Sn", "1c", 0.5, 0.5, 0.5], ["Sn", "1d", 0, 0, 0.5], ["Sn", "2g", 0, 0.5, 0.6202], ["Sn", "2g", 0, 0.5, 0.8767]], "relaxed_in": "r²SCAN", "starting_structure": "a calculated one from the Alexandria database"}, "values": {"sites": {"Sn1": {"isomer_shift_mm_per_s": 2.58, "quadrupole_splitting_mm_per_s": 0.66, "Vzz_1e21_V_per_m2": -7.95, "asymmetry": 0, "Vzz_axis": "along c"}, "Sn2": {"isomer_shift_mm_per_s": 2.57, "quadrupole_splitting_mm_per_s": 0.89, "Vzz_1e21_V_per_m2": -10.8, "asymmetry": 0, "Vzz_axis": "along c"}, "Sn3": {"isomer_shift_mm_per_s": 2.54, "quadrupole_splitting_mm_per_s": 0.92, "Vzz_1e21_V_per_m2": -11.1, "asymmetry": 0, "Vzz_axis": "along c"}, "Sn4": {"isomer_shift_mm_per_s": 2.42, "quadrupole_splitting_mm_per_s": -0.05, "Vzz_1e21_V_per_m2": 0.59, "asymmetry": 0.87, "Vzz_axis": "at right angles to c"}, "Sn5": {"isomer_shift_mm_per_s": 2.3, "quadrupole_splitting_mm_per_s": 1.48, "Vzz_1e21_V_per_m2": -17.9, "asymmetry": 0.01, "Vzz_axis": "at right angles to c"}}, "mean_isomer_shift_mm_per_s": 2.45}, "ground_state": {"method": "r²SCAN", "program": "dft", "energy_above_hull_meV_per_atom": 104, "magnetic_order": "none"}, "notes_on_the_results": {"notes": ["At Sn4, a coarser mesh of k-points changes the quadrupole splitting by 0.01 mm/s.", "By Löwdin's projections, Sn2's valence shell holds 1.54 s and 2.53 p electrons, of which the p orbital along the axis of Vzz holds 0.99 electrons, and the two across it 0.77 each on average; Sn3's valence shell holds 1.53 s and 2.56 p electrons, of which the p orbital along the axis of Vzz holds 0.99 electrons, and the two across it 0.78 each on average; Sn5's valence shell holds 1.57 s and 3.09 p electrons, of which the p orbital along the axis of Vzz holds 1.31 electrons, and the two across it 0.89 each on average. These counts move charge from anions to cations, so they compare only between sites with like neighbours, and to about 0.03 electron. In our tests such counts followed large changes of a gradient, but not always those of about 10%. In a few test crystals an s electron was worth about +3.6 mm/s of shift, and a p electron −0.4."]}, "run_times": {"this_property": ["r²SCAN single point with electric field gradients, 2 runs (10 atoms): 15 s (576 k-points) and 31 s (1,210 k-points) on 16 vCPUs (AMD EPYC).", "r²SCAN single point (10 atoms, 294 k-points): 44 s on 4 vCPUs (AMD EPYC).", "Together these used 15 vCPU-minutes."]}}